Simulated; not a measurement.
{"formula": "Ca2Au15Bi2", "space_group": "R-3m", "property": "Mössbauer parameters", "of": {"nucleus": "197Au"}, "method": {"name": "r²SCAN", "program": "dft", "known_error": "Those of linear gold(I) were 11 to 38% too small, and those of square-planar gold(III) up to 1.9 mm/s off, most of all where the measured one is near zero."}, "notes": ["Spin–orbit coupling is left out, which can move the gradients at and beside Au and Bi. In our tests it moved some heavy elements' by next to nothing, and Bi's in Bi₂Se₃ by over half."], "values": {"sites": {"Au1": {"isomer_shift_mm_per_s": null, "quadrupole_splitting_mm_per_s": -1.53, "Vzz_1e21_V_per_m2": -14.0, "asymmetry": 0.42, "Vzz_axis": "at right angles to c"}, "Au2": {"isomer_shift_mm_per_s": null, "quadrupole_splitting_mm_per_s": -2.38, "Vzz_1e21_V_per_m2": -21.7, "asymmetry": 0.45, "Vzz_axis": "at 31° to its shortest bond (to Au)"}, "Au3": {"isomer_shift_mm_per_s": null, "quadrupole_splitting_mm_per_s": -2.07, "Vzz_1e21_V_per_m2": -17.9, "asymmetry": 0.75, "Vzz_axis": "at right angles to c"}}}, "structure": {"cell": {"a": 9.915, "c": 13.861}, "sites": [["Ca", "6c", 0, 0, 0.3616], ["Au", "9d", 0.5, 0, 0.5], ["Au", "18f", 0.3444, 0, 0], ["Au", "18h", 0.1597, 0.8403, 0.5045], ["Bi", "6c", 0, 0, 0.1091]], "relaxed_in": "r²SCAN", "starting_structure": "a calculated one from the Alexandria database"}, "ground_state": {"method": "r²SCAN", "program": "dft", "energy_above_hull_meV_per_atom": 38, "magnetic_order": "none"}, "notes_on_the_results": {"notes": ["The parameters are for atoms at rest. Velocities are for the γ ray of 77.3 keV. The splitting has the sign of eQVzz, for the ground level's tabulated quadrupole moment Q of +547 mb (Stone, IAEA, INDC(NDS)-0833, 2021). A site's number counts its element's sites in the structure's order.", "At Au1 the isomer shift comes out as +0.06 mm/s.", "At Au2 the isomer shift comes out as +1.17 mm/s.", "At Au3 the isomer shift comes out as +0.74 mm/s.", "By Löwdin's projections in the DFT code, Au1's d orbitals hold 9.74 electrons, and dxy + dx²−y² − (dxz + dyz)/2 − dz² is −0.01, with z along the axis of Vzz; Au2's d orbitals hold 9.78 electrons, and dxy + dx²−y² − (dxz + dyz)/2 − dz² is +0.04, with z along the axis of Vzz; Au3's d orbitals hold 9.73 electrons, and dxy + dx²−y² − (dxz + dyz)/2 − dz² is +0.01, with z along the axis of Vzz. These counts move charge from anions to cations, so they compare only between sites with like neighbours, and to about 0.03 electron. A positive imbalance makes Vzz more positive, but uneven p orbitals, which aren't counted, often outweigh it.", "The isomer shift is against a source in Pt, from the density at the nucleus by a straight line that is fitted to the measured shifts of 12 sites. It misses those by nearly a fifth of their range, so the shift isn't given as a value."]}, "run_times": {"this_property": ["r²SCAN single point with electric field gradients (19 atoms, 9×9×9 k-mesh): 47 s on 16 vCPUs (Intel Xeon).", "r²SCAN single point with electric field gradients on a coarser k-mesh as a check (19 atoms, 256 k-points): 1.7 min on 4 vCPUs (Intel Xeon).", "r²SCAN single point (19 atoms, 256 k-points): 31 s on 16 vCPUs (Intel Xeon).", "Together these used 28 vCPU-minutes."]}}